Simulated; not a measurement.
{"formula": "Yb2Ru2O7", "space_group": "Fd-3m", "property": "surface energy and work function", "of": {"face": "(1 1 0)", "terminations": ["half a plane of O, with YbRu at 0.29 Å beneath it as cut", "half a plane of O, with YbRuO3 at 1.52 Å beneath it as cut"]}, "method": {"name": "r²SCAN on a slab", "program": "dft", "known_error": "In our r²SCAN tests on four faces of Fe and Ni, work functions were 0.25 to 1.0 eV too low, and Fe's mean surface energy matched measurement; other magnets' are untested."}, "notes": ["Its f electrons can settle in other orbitals than the crystal's, which isn't checked directly. In our tests that moved a metal's surface energy by about 0.1 J/m², and made an oxide's far too high.", "The surface stress is rough: in our test on one face of a metal, it went from 0.8 to 1.9 N/m with the mesh and the thickness.", "The moments are sizes, for each element's outermost atoms, however deep those lie. Each is within a sphere whose radius is about 0.4 of its atom's shortest bond, so a change in that bond at the face changes the value by that alone.", "The cut leaves half of one plane on each side, and a face that ends in a whole plane can have very different values.", "The cut breaks 16.7 Yb–O (2.18 to 2.44 Å) and 8.3 Ru–O (1.98 to 1.99 Å) bonds per nm², for the two new faces together.", "The slab's two sides differ, so its energy and stress are their means, and any pair of numbers is in the order of the terminations.", "The slab is bare and stoichiometric. A learned potential (PET-OMat) chose its cut and starting positions, from which r²SCAN relaxed it, with its middle held. A reconstruction may have been missed, and no other thickness was tried.", "The values leave out spin–orbit coupling.", "The remaining notes are on the crystal's structure and ground state.", "r²SCAN binds trivalent Yb too weakly, by about 0.6 eV for each Yb atom beyond its usual error, and divalent YbCl₂ by 0.4, in our tests against measurement. It also puts Yb's filled 4f levels too high, which narrows the gap of a compound of divalent Yb or closes it.", "The magnetic orders were compared without spin–orbit coupling, which is strong on Ru, and can change which is lowest.", "r²SCAN can give a metal moments that are too large, or that the real one lacks, and can choose the wrong order."], "caution": "Some of these results are doubtful; see the notes after them.", "values": {"mean_surface_energy_J_per_m2": 1.66, "work_function_eV": [3.71, 5.68], "mean_tensile_surface_stress_averaged_over_directions_N_per_m": 0.0, "outer_atoms_move_out_from_slab_middle_A": [{"O": -0.17}, {"O": 0.06}], "moment_within_spheres_of_topmost_atoms_μB": [{"Yb": 0.61, "Ru": 1.23}, {"Yb": 0.84, "Ru": 0.37}], "their_moment_within_spheres_in_the_crystal_μB": [{"Yb": 0.82, "Ru": 1.23}, {"Yb": 0.82, "Ru": 1.23}]}, "structure": {"origin_choice": 2, "cell": {"a": 10.084}, "sites": [["Yb", "16c", 0, 0, 0], ["Ru", "16d", 0.5, 0.5, 0.5], ["O", "8a", 0.125, 0.125, 0.125], ["O", "48f", 0.4139, 0.125, 0.125]], "relaxed_in": "r²SCAN", "starting_structure": "a calculated one from the Materials Project", "slab": {"atoms": 66, "thickness_A": 10.7, "surface_cell": {"a": 7.13, "b": 10.08, "gamma": 90.0}}}, "ground_state": {"method": "r²SCAN", "program": "dft", "energy_above_hull_meV_per_atom": 0, "magnetic_order": "antiferromagnetic", "kind_of_order_is_decided_in_this_method": false}, "notes_on_the_results": {"notes": ["Relaxing moves O atoms by up to 1.2 Å, so the values are of a face that has rearranged, and may no longer end as it was cut.", "The slab was started in the crystal's magnetic order, and no other was tried, but the spins of some Ru atoms near a face turned over.", "Another cut of this face gives 1.56 J/m², as the mean of its two sides.", "The remaining notes are on the crystal's structure and ground state.", "The magnetic order is undecided, since the lowest states are too close to rank with confidence.", "The magnetic order is in doubt, since the runs that ranked the orders may have filled the orbitals differently.", "In its magnetic order, a distortion shifts atoms by up to 0.02 Å, which is averaged out in the structure that is given.", "With an open 4f shell on Yb, the crystal may really have a gap: in our tests r²SCAN left none in NaYbS₂, to which HSE06 gave 2.2 eV."]}, "run_times": {"this_property": ["The learned potential PET-OMat, first guess at the structure, which DFT may not use (22 atoms): 8 s on 4 vCPUs (AMD EPYC).", "The learned potential PET-OMat, screening and relaxations of candidate slabs, 4 runs: from 82 s (at most 96 atoms, 1 face) to 3.9 min (at most 96 atoms, 4 faces) on 16 vCPUs, summing to 9.7 min.", "r²SCAN relaxation in a fixed cell, 4 runs (spin-polarised, cell with vacuum): from 2.2 min (44 atoms, 36 k-points, 6 steps) to 22 min (66 atoms, 24 k-points, 14 steps) on 16 vCPUs (AMD EPYC), summing to 44 min.", "r²SCAN single point, 7 runs (spin-polarised): from 72 s (22 atoms, 832 k-points) to 8.3 min (66 atoms, 48 k-points, cell with vacuum) on 16 vCPUs, summing to 33 min.", "Together these used 23 vCPU-hours.", "These runs were for 4 cuts of its faces together."]}}